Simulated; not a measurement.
{"formula": "TiAl2", "space_group": "I4_1/amd", "property": "surface energy and work function", "of": {"face": "(1 1 6)", "termination": "TiAl2, with TiAl2 at 2.29 Å beneath it as cut"}, "method": {"name": "r²SCAN on a slab", "program": "dft", "known_error": "In our r²SCAN tests, work functions were 0.2 eV too low on average and up to 0.7 (37 faces of 16 crystals), and five elements' mean surface energies within 21% of measurement; compounds' are untested."}, "notes": ["The surface stress is rough: in our test on one face of a metal, it went from 0.8 to 1.9 N/m with the mesh and the thickness.", "The cut breaks 24.4 Ti–Al (2.73 to 2.86 Å), 17.0 Al–Al (2.72 to 2.87 Å) and 2.4 Ti–Ti (3.01 Å) bonds per nm², for the two new faces together.", "The slab is bare and stoichiometric. A learned potential (PET-OMat) chose its cut and starting positions, from which r²SCAN relaxed it. A reconstruction may have been missed, and no other thickness was tried."], "values": {"surface_energy_J_per_m2": 1.63, "work_function_eV": 4.49, "tensile_surface_stress_averaged_over_directions_N_per_m": 2.1, "outer_atoms_move_out_from_slab_middle_A": {"Ti": -0.12, "Al": 0.14}}, "structure": {"origin_choice": 2, "cell": {"a": 3.95, "c": 24.164}, "sites": [["Ti", "8e", 0, 0.25, 0.297], ["Al", "8e", 0, 0.25, 0.125], ["Al", "8e", 0, 0.25, 0.7887]], "relaxed_in": "r²SCAN", "starting_structure": "a calculated one from the Materials Project", "slab": {"atoms": 60, "thickness_A": 11.5, "surface_cell": {"a": 5.59, "b": 14.7, "gamma": 90.0}}}, "ground_state": {"method": "r²SCAN", "program": "dft", "energy_above_hull_meV_per_atom": 0, "magnetic_order": "none"}, "run_times": {"this_property": ["The learned potential PET-OMat, screening and relaxations of candidate slabs, 3 runs (at most 112 atoms): from 17 s (1 face) to 2.6 min (14 faces) on 16 vCPUs, summing to 3.6 min.", "r²SCAN relaxation in a fixed cell, 3 runs (cell with vacuum, 4 steps): from 19 s (12 atoms, 100 k-points) to 98 s (60 atoms, 21 k-points) on 16 vCPUs (AMD EPYC), summing to 3.2 min.", "r²SCAN single point, 5 runs: from 10 s (12 atoms, 1,176 k-points) to 1.9 min (60 atoms, 40 k-points, cell with vacuum) on 16 vCPUs, summing to 4.7 min.", "r²SCAN single point (12 atoms, 196 k-points, cell with vacuum): 34 s on 4 vCPUs (Intel Xeon).", "Together these used 3.1 vCPU-hours.", "These runs were for 3 cuts of its faces together."]}}